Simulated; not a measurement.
{"formula": "Sr2Si5N8", "space_group": "Pmn2_1", "property": "large polarons", "method": {"name": "r²SCAN, by Fröhlich's model and Feynman's solution of it, from the band masses, the Born charges and the vibrations at Γ", "program": "dft", "known_error": "In our tests on six simple semiconductors and halides, the electrons' coupling lay within 20% of the value that follows from measurements in five (listed by Devreese, arXiv:cond-mat/0004497) and was half of it in CuCl (whose measured phonon we took from memory), and holes, edges of d or f bands and compounds of Pb, Bi or Po weren't tested."}, "notes": ["Masses are in electron masses, at the polar phonons' energy from each band edge, and α is the Fröhlich coupling. The model leaves out short-range forces, which can trap a carrier whatever its α.", "Here k is in the reciprocal vectors of the cell that is given.", "The remaining notes are on the crystal's structure and ground state.", "The gap in r²SCAN is typically 20 to 30% too narrow, by our tests."], "values": {"electron_frohlich_coupling": null, "electron_polaron_binding_meV": null, "electron_polaron_mass_m_e": null, "hole_frohlich_coupling": 3.16, "hole_polaron_binding_meV": 205, "hole_polaron_mass_m_e": 3.9, "mean_longitudinal_polar_phonon_meV": 62}, "structure": {"cell": {"a": 5.707, "b": 6.834, "c": 9.331}, "sites": [["Sr", "2a", 0, 0.117, 0], ["Sr", "2a", 0, 0.1285, 0.3682], ["Si", "2a", 0, 0.5801, 0.9071], ["Si", "2a", 0, 0.5982, 0.4663], ["Si", "2a", 0, 0.9453, 0.6907], ["Si", "4b", 0.2482, 0.6672, 0.1854], ["N", "2a", 0, 0.414, 0.5951], ["N", "2a", 0, 0.5746, 0.0965], ["N", "2a", 0, 0.8093, 0.8462], ["N", "2a", 0, 0.8255, 0.5299], ["N", "4b", 0.2473, 0.0872, 0.6964], ["N", "4b", 0.2494, 0.5559, 0.3573]], "relaxed_in": "r²SCAN", "starting_structure": "a calculated one from the Materials Project"}, "ground_state": {"method": "r²SCAN", "program": "dft", "energy_above_hull_meV_per_atom": 0, "magnetic_order": "none"}, "notes_on_the_results": {"notes": ["ε∞ is 4.27 and ε₀ is 12.4, and 1/ε∞ − 1/ε₀, as a mean over directions, is 0.153. The longitudinal polar modes that screen most lie between 18 and 142 meV. One mean stands for them only roughly.", "Electrons, at the zone-boundary point k = (0, 0.5, 0): the conductivity mass is 0.99, and α uses ⟨√m⟩² = 1.1. Summed over the polar modes, α is 2.53, and with a mean phonon of 62 meV the length √(ħ/2mω) is 7.6 Å. The polaron is bound by 163 meV, and its mass is 1.7. By direction and band, the masses run from about 0.63 to 2.0 or more, so one mass stands for them only roughly. The conductivity mass and the polaron's mass are unsure, since they depend on how the band is interpolated and averaged between the calculated directions. None of these numbers for the electrons counts as a value, since in r²SCAN another valley at Γ, or a flat stretch of the band, lies within 0.05 eV of their edge, and the model leaves that out.", "Holes, at a point near k = (0, 0.2, 0): the conductivity mass is 1.8, and α uses ⟨√m⟩² = 1.7. Summed over the polar modes, α is 3.16, and with a mean phonon of 62 meV the length √(ħ/2mω) is 6.1 Å. The polaron is bound by 205 meV, and its mass is 3.9. With the band's anisotropy, the coupling adds to the polaron's mass, to first order, as α = 3.61 would in a round band. By direction and band, the masses run from about 1.0 to 4.1 or more, so one mass stands for them only roughly.", "Each band within 0.12 eV of an edge is calculated out to 0.4 Å⁻¹ from it, and interpolated smoothly between the calculated directions. The conductivity mass is from the carriers' mean squared speed in those bands, by Boltzmann's weights. Their kT is set to two fifths of the phonons' energy, so that a parabolic band's current would be carried at that energy.", "For the coupling and the range of masses, a band is taken as a parabola in each direction, which understates α and the polaron's mass where it flattens further out. Where it doesn't reach the phonons' energy, the parabola is fitted where it comes nearest to that, and is rough. In the coupling, a split-off band counts by its Boltzmann factor at 300 K, or is left out if it's over 0.04 eV away and flat in some direction. A polaron's mass is the conductivity mass times the factor that Feynman's whole solution gives for the ellipsoid that best fits its band."]}, "run_times": {"this_property": ["r²SCAN DFPT Γ-point phonons, permittivity and Born charges with their ground state (30 atoms, 36 k-points, 36-point k-mesh for the density and further k-points of its own for the field's response): 1.9 min on 16 vCPUs (AMD EPYC).", "r²SCAN single point with band energies, 2 runs (30 atoms, 36 k-points): 22 s (bands at 56 k-points) and 24 s (bands at 98 k-points) on 16 vCPUs (AMD EPYC).", "r²SCAN single point with band energies, 2 runs (30 atoms, 36 k-points, bands at 4 k-points): 22 to 24 s each on 4 vCPUs (AMD EPYC).", "Together these used 46 vCPU-minutes."]}}